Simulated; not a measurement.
{"formula": "CaO", "space_group": "Fm-3m", "property": "the elastic constants, and the bulk, shear and Young's moduli", "method": {"name": "small strains, starting from the crystal as relaxed in PBEsol", "program": "our DFT code", "run_in": "PBEsol", "as_run": ["Our DFT code strained the relaxed crystal, in PBEsol."], "in_general": "The cell is strained slightly along each independent direction, its atoms are relaxed, and the elastic constants are read from the stresses, in the ground state's own method and magnetic order. The moduli are Hill's means for a dense polycrystal at 0 K. They say how a perfect crystal gives at first, and nothing of when it yields or breaks. Our DFT code, VASP or ABINIT gives the forces and stresses, and our own scripts fit the constants to them. Outside our DFT code they also relax the atoms, and they correct VASP's stress for its cutoff."}, "notes": ["Our DFT code strained the relaxed crystal, in PBEsol."], "structure": {"cell": {"a": 4.767}, "sites": [["Ca", "4a", 0, 0, 0], ["O", "4b", 0.5, 0.5, 0.5]], "relaxed_in": "PBEsol", "starting_structure": "a measured one from the Crystallography Open Database"}, "values": {"bulk_modulus_in_GPa": 116, "shear_modulus_in_GPa": 80, "Young's_modulus_in_GPa": 195}, "notes_on_the_results": {"notes": ["Elastic constants in GPa (atoms relaxed under strains of about 1%): C₁₁ = 228, C₁₂ = 59.1, C₄₄ = 77.3.", "A polycrystal, by Hill's mean: bulk modulus 116 GPa, shear modulus 80.1 GPa, Young's modulus 195 GPa, Poisson's ratio 0.22."]}, "run_times": {"this_calculation": ["Our DFT code, PBEsol relaxation in a fixed cell for the elastic constants, 2 runs (2 atoms, 9×9×9 k-mesh, 1 step): 1 to 3 s each on 4 vCPUs (Intel Xeon)."]}}